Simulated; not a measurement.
{"step": "CH3N(CH)CH3* → CH3N(C)CH3* + H*", "face": "Rh(111)", "about": "Part of a network of reactions for the thermal atomic layer deposition of Rh on itself. The slab was cut from the crystal at rev-vdW-DF2's lattice (a = 3.811 Å), and is 6.6 Å thick, with its lowest 50% of atoms held. In rev-vdW-DF2's tests of this slab with Cl, CO and an adatom, a finer k-mesh than the energies' moved an energy of adsorption by up to 0.01 eV (0.6%), a wider cell (where the site was the same) by 0.04 eV (2.1%), and more held layers by 0.06 eV (3.0%), where the percentages are of those energies' mean size. The clean slab has no moment in rev-vdW-DF2, but r²SCAN+rVV10 has a magnetic state that is 3 meV an atom lower, which isn't used.", "method": "Plane-wave PAW DFT in our DFT code. rev-vdW-DF2 made the structures and vibrations, from starts that learned potentials proposed, and r²SCAN+rVV10, optB88-vdW and RPBE are single points on those structures. optB88-vdW is close kin to rev-vdW-DF2, so their agreement shows little, and RPBE has no dispersion, so it binds large fragments too weakly. A star marks what is adsorbed. Each fragment is alone in its cell on a clean face, where a film that grows is crowded and rough. Energies are electronic, with no zero-point energy unless they say so. The slab is Rh64, with its lowest 32 atoms held, in a cell of 1.01 nm² by 25 Å, with a dipole correction. Its k-mesh is 2×2 shifted for structures and 3×3 shifted for energies, which are extrapolated from a Gaussian smearing of 0.2 eV. Each energy had a search for lower electronic states. rev-vdW-DF2's also tested for a magnet, and the other methods have spin only where it found one. Wavenumbers are with the slab held still, so by the reduced mass the stretch of a bond to one of its atoms is too low, by up to about half where that atom is much the lighter. Reactants and products are each at their lowest found, and apart, from runs that aren't among those timed here. Atoms count as bonded within 1.22 times the sum of their covalent radii plus 0.1 Å, and hollows of different stacking aren't told apart.", "search": "The learned potential PET-MAD began 18 scans and 40 guesses with the bonds half made, and refined the lowest, which it also tried at 24 other places. Another learned potential climbed from 32 copies of the lowest tops. DFT tried 4 of the lowest paths, and a lower one may exist. Moves between sites and conformers are taken to be faster than the step. One calculator jumped between all these structures, which is the likely cause of any warning on its trajectory's energy.", "known_errors": ["Against 15 barriers of small molecules on Ru, Rh, Ir and NiAl, derived from measurements (three are those of functionals that match molecular beams, one of them RPBE), the mean absolute error was 0.41 eV (46% of the mean size) in rev-vdW-DF2, 0.50 (55%) in r²SCAN+rVV10, 0.35 (39%) in optB88-vdW and 0.16 (18%) in RPBE. On average rev-vdW-DF2 put the 7 from the gas 0.56 eV (77%) too low, the 5 splittings on the surface 0.29 eV (31%) too low and the 3 recombinations 0.28 eV (22%) too high. In rev-vdW-DF2, 29 differences between them of over 0.2 eV (0.87 on average) were 58% off, and 86% had the right sign. So rev-vdW-DF2 missed our pass mark (0.2 eV and 25%, with differences under 50% off and 85% right in sign). RPBE met it. Trends between faces are barely tested. No measured case had a halogen, a precursor or a large ligand, or was on Mo or a silicide.", "A random 162 steps were searched again on PET-MAD alone, about three times as hard and from another seed. In rev-vdW-DF2 its top was over 0.1 eV lower (about 14% of a typical barrier) in 24, and that much higher in 11. Only 10 of the lower ones were converged saddles that lead to the products, and those were at most 0.5 eV lower.", "As a test of the program alone, VASP made r²SCAN+rVV10 single points on the same structures for 1099 steps of smaller fragments without spin. Its barriers differed from our DFT code's by a mean 0.004 eV (0.6% of their mean size), and by at most 0.03."], "outcome": "The top is a saddle that was converged on DFT's forces, with a negative curvature along its mode. DFT relaxations from its two sides gave the structures before and after it. Those could stop at 0.05 eV/Å, so either may be a shelf and no true minimum.", "top_above_the_reactants_eV": {"rev-vdW-DF2": 0.45, "r²SCAN+rVV10": 0.44, "optB88-vdW": 0.53, "RPBE": 0.38, "range": "0.15 eV, 33% of their mean size (0.09 eV without RPBE)"}, "reaction_energy_eV": {"rev-vdW-DF2": -0.56, "r²SCAN+rVV10": -0.57, "optB88-vdW": -0.5, "RPBE": -0.8, "range": "0.30 eV, 49% of their mean size (0.07 eV without RPBE)", "signs": "agree"}, "rates": {"about": "By transition-state theory, at kT/h over the highest in free energy of the top and the two sides, with no tunnelling, diffusion or count of equivalent paths. Where two fragments meet, a constant is per site, and is to be multiplied by both coverages. The adsorbate's atoms vibrate harmonically on a rigid slab, with imaginary modes and those under 50 cm⁻¹ raised to that, which understates the entropy of what is loosely bound.", "°C": [200, 300, 400], "forward": {"rev-vdW-DF2_zero_point_change_to_the_top_eV": -0.13, "rev-vdW-DF2_prefactor_over_the_top_at_300_°C_per_s": "4.1e+13", "log10_rate_constant_per_s": {"rev-vdW-DF2": [10.0, 10.7, 11.2], "r²SCAN+rVV10": [10.2, 10.9, 11.3], "optB88-vdW": [9.2, 10.0, 10.6], "RPBE": [10.8, 11.3, 11.7], "range": [1.6, 1.3, 1.1], "range_without_RPBE": [1.0, 0.9, 0.7]}}, "backward": {"rev-vdW-DF2_zero_point_change_to_the_top_eV": 0.01, "rev-vdW-DF2_prefactor_over_the_top_at_300_°C_per_s": "1.4e+12", "log10_rate_constant_per_s": {"rev-vdW-DF2": [1.3, 3.2, 4.5], "r²SCAN+rVV10": [1.3, 3.2, 4.6], "optB88-vdW": [1.1, 3.0, 4.4], "RPBE": [-0.5, 1.7, 3.3], "range": [1.8, 1.5, 1.3], "range_without_RPBE": [0.2, 0.2, 0.2]}}}, "in_rev-vdW-DF2": {"apart": {"CH3N(CH)CH3*": "C to 2 Rh; N to 1 Rh", "CH3N(C)CH3*": "C to 3 Rh", "H*": "H to 3 Rh"}, "along_the_path": {"before": {"eV_against_the_top_on_the_structures_mesh": -0.41, "parting_C1–H2_Å": 1.11, "bonded": "C to 2 Rh; N to 1 Rh"}, "top": {"eV_against_the_top_on_the_structures_mesh": 0.0, "parting_C1–H2_Å": 1.34, "bonded": "C to 3 Rh; H to 1 Rh; N to 1 Rh"}, "after": {"eV_against_the_top_on_the_structures_mesh": -1.04, "parting_C1–H2_Å": 3.18, "bonded": "C to 3 Rh; H to 3 Rh"}}, "at_the_top": {"bonds_to_the_slab_Å": {"C1–Rh(s)": [1.98, 2.04, 2.09], "H2–Rh(s)": [1.69], "N3–Rh(s)": [2.41]}, "own_bonds_Å": {"C1–H2": 1.34, "C1–N3": 1.39, "N3–C4": 1.47, "N3–C8": 1.47}, "bader_charge_e": -0.07, "bader_charges_e": {"C1": 0.09, "N3": -1.01, "C4": 0.31, "C8": 0.31}, "work_function_eV": {"clean": 5.43, "with_it": 4.23}, "d_band_centre_of_the_bonded_atoms_when_clean_eV": -1.77, "largest_move_of_a_slab_atom_Å": 0.11, "wavenumbers_cm-1": "247i 69 106 144 171 181 211 290 296 414 520 641 745 875 1014 1057 1067 1121 1171 1283 1378 1402 1407 1420 1427 1448 1754 2906 2910 2971 2991 3022 3027", "structure_Å": "C1 0.00 0.00 1.34; H2 -0.96 -0.88 1.70; N3 0.06 0.93 2.38; C4 1.33 1.15 3.09; H5 2.17 0.92 2.41; H6 1.38 0.49 3.97; H7 1.39 2.20 3.41; C8 -1.12 1.18 3.21; H9 -1.14 0.49 4.06; H10 -1.09 2.22 3.57; H11 -2.03 1.05 2.60; Rh(s) -1.43 -0.73 0.08; Rh(s) 1.36 -0.74 0.10; Rh(s) -0.04 1.67 0.09"}}, "run_times": ["a search for a fragment's poses with the learned potential PET-MAD (75 atoms): 375 s on 16 vCPUs (AMD EPYC).", "a search for a step's saddles with the learned potential PET-MAD (75 atoms): 2,033 s on 16 vCPUs (Intel Xeon).", "rev-vdW-DF2 search for a saddle and its ends in our DFT code, with the learned potential PET-MAD choosing the steps, 2 runs (75 atoms): 676 to 781 s each on 16 vCPUs (AMD EPYC).", "rev-vdW-DF2 relaxation of a slab in our DFT code (64 atoms): 27 s on 16 vCPUs (AMD EPYC).", "rev-vdW-DF2 single point on a slab in our DFT code, with a search for lower electronic states, 3 runs (64 to 75 atoms): 18 to 270 s each on 16 vCPUs (AMD EPYC).", "r²SCAN+rVV10 single point on a slab in our DFT code, with a search for lower electronic states, 2 runs (64 to 75 atoms): 101 to 179 s each on 16 vCPUs (AMD EPYC).", "optB88-vdW single point on a slab in our DFT code, with a search for lower electronic states, 2 runs (64 to 75 atoms): 40 to 69 s each on 16 vCPUs (AMD EPYC, Intel Xeon).", "RPBE single point on a slab in our DFT code, with a search for lower electronic states, 2 runs (64 to 75 atoms): 29 to 43 s each on 16 vCPUs (AMD EPYC).", "searches for saddles and their ends with a learned potential, and not DFT (75 atoms): 27 s on one shared H100.", "rev-vdW-DF2 force constants of an adsorbate by finite differences in our DFT code, 2 runs (75 atoms): 612 to 2,044 s each on 16 vCPUs (Intel Xeon)."]}